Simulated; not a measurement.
{"formula": "Tl2BiAuCl6", "space_group": "P1", "property": "effective masses", "method": {"name": "r²SCAN+rVV10 without spin–orbit coupling or phonons, as the bare bands' conductivity masses, averaged over each edge's carriers at 300 K", "program": "The DFT code and BoltzTraP2 26.3.1", "known_error": "Without spin–orbit coupling, masses in compounds of Tl, Pb, Bi, Po or At can be far off, and in our tests on two lead chalcogenides were about four times the measured ones or more."}, "notes": ["A carrier's mass is the harmonic mean over directions.", "The distance to the next band is the least at one k-point, among the states within 0.1 eV of the edge.", "Spin–orbit coupling on its heavy atoms can change the masses markedly.", "Coordinates of k are in the reciprocal axes of the conventional cell.", "The remaining notes are on the crystal's structure and ground state.", "Without spin–orbit coupling, the gap in r²SCAN+rVV10 of a compound of Pb, Bi or Po can be far wider than the real one, as it is in PbTe and Bi₂Te₃.", "With spin–orbit coupling a gap in r²SCAN+rVV10 is usually too narrow, so it needn't be nearer the real one than the gap without."], "caution": "The crystal's structure or ground state is in some doubt; see the notes after the results.", "structure": {"cell": {"a": 7.397, "b": 7.154, "c": 7.518, "alpha": 84.6, "beta": 119.62, "gamma": 120.92}, "sites": [["Tl", "1a", 0, 0, 0], ["Tl", "1a", 0.0989, 0.5302, 0.5975], ["Bi", "1a", 0.5791, 0.7577, 0.3284], ["Au", "1a", 0.3461, 0.2494, 0.8065], ["Cl", "1a", 0.1017, 1.0299, 0.4764], ["Cl", "1a", 0.1078, 0.4886, 0.1589], ["Cl", "1a", 0.5261, 0.927, -0.0195], ["Cl", "1a", 0.6139, 0.4533, 0.1449], ["Cl", "1a", 0.6289, 0.056, 0.5515], ["Cl", "1a", 0.7162, 0.5787, 0.6647]], "relaxed_in": "r²SCAN+rVV10", "starting_structure": "a calculated one from the Alexandria database"}, "values": {"electron_mass_mₑ": 0.64, "electron_masses_by_direction_mₑ": {"at 12° from the normal to the ab plane": 0.35, "at 6° from a": 0.83, "at 5° from the normal to the ac plane": 1.6}, "electron_density_of_states_mass_mₑ": 0.76, "effective_density_of_conduction_states_at_300_K_per_cm3": 1.7e+19, "conduction_bottom_at": "zone-boundary point k = (0, 0.5, −0.5)", "distance_to_the_next_conduction_band_eV": 1.04, "hole_mass_mₑ": 1.0, "hole_masses_by_direction_mₑ": {"at 12° from [01−1]": 0.59, "at 10° from a": 1.0, "at 13° from [111]": 4.5}, "hole_density_of_states_mass_mₑ": 1.8, "effective_density_of_valence_states_at_300_K_per_cm3": 6e+19, "valence_top_at": "zone-boundary point k = (0, 0.5, −0.5)", "distance_to_the_next_valence_band_eV": 0.56}, "ground_state": {"method": "r²SCAN+rVV10", "program": "dft", "energy_above_hull_meV_per_atom": 64, "magnetic_order": "none"}, "notes_on_the_results": {"notes": ["The remaining notes are on the crystal's structure and ground state.", "The crystal's relaxation moved far from the starting structure."]}, "run_times": {"this_property": ["r²SCAN+rVV10 single point with band energies, 5 runs (10 atoms, 36 k-points): from 8 s (bands at 106 k-points) to 32 s (bands at 320 k-points) on 16 vCPUs, summing to 1.8 min.", "r²SCAN+rVV10 single point with band energies (10 atoms, 36 k-points, bands at 1 k-point): 10 s on 4 vCPUs (Intel Xeon).", "BoltzTraP2, band interpolation and Boltzmann transport (10 atoms, 3 bands, 615 irreducible k-points): 7 s on 4 vCPUs (Intel Xeon).", "Together these used 30 vCPU-minutes."]}}